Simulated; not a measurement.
{"formula": "CrNi8", "space_group": "I4/mmm", "property": "relaxed structure and formation energy", "method": {"name": "r²SCAN", "program": "dft", "known_error": "On magnetic metals in our tests, it missed measured formation enthalpies by 0.08 eV per atom and volumes by 2% on average. Its competing phases and elements may have used any of our builds. Put on one zero, their energies agreed within 0.13 meV per atom in nine of ten, but about one magnetic run in fifty ended in another state."}, "notes": ["A learned potential took the relaxation's first steps, and DFT finished it. No distortion of lower symmetry was looked for, except any that an order of spins or orbitals brings, so the crystal may be unstable against one.", "The hull is built from a list of measured and predicted phases of these elements, in the same method. Most of those were relaxed by a learned potential and then loosely by DFT, which in a few left the potential's cell as it was.", "In our tests the cohesive energies of 22 transition metals missed by 0.4 eV per atom on average, and a compound carries its elements' errors in proportion.", "The states at the Fermi level are averaged over about 0.1 eV.", "A label such as Ni1 counts that element's sites, in the structure's order.", "The formation energy is relative to antiferromagnetic bcc Cr and ferromagnetic fcc Ni.", "Our list of phases has no other structure of this formula, so none was compared.", "r²SCAN puts the magnetic metals Cr, Fe and Co too low in energy beside many of their compounds, so one that has been made can seem unstable, most of all where that element is among its competing phases. In our tests, the formation energies of CoSb, Co₂P, Zr₂Co, HfCo₂, FeGe, FeSi and Cr₃Si lay about 0.1 to 0.2 eV per atom above measured ones, but those of Pt's alloys with Cr or Fe (CrPt₃, FePt, FePt₃ and Fe₃Pt) lay about as far below.", "r²SCAN can give a metal moments that are too large, or that the real one lacks, and can choose the wrong order."], "values": {"formation_energy_eV_per_atom": 0.03, "energy_above_hull_meV_per_atom": 30, "cohesive_energy_eV_per_atom": 4.49, "band_gap_eV": 0.0, "states_at_fermi_level_per_eV_per_atom": 1.06, "unenhanced_sommerfeld_coefficient_mJ_per_K2_per_mol_of_atoms": 2.51, "density_g_per_cm3": 8.96, "volume_Å3_per_atom": 10.74, "magnetic_order": "ferromagnetic", "kind_of_order_is_decided_in_this_method": true, "net_moment_μB_per_formula_unit": 7.26, "dimensions_of_bonding": 3, "is_polar": false, "nearest_neighbours_Å": {"Ni–Ni": 2.46, "Cr–Ni": 2.48}, "neighbours": {"Cr": "12 Ni (8 at 2.48 and 4 at 2.49 Å) [cuboctahedron]", "Ni1": "10 Ni (2 at 2.46, 6 at 2.48 and 2 at 2.49 Å) and 2 Cr at 2.48 Å [cuboctahedron]", "Ni2": "11 Ni (5 at 2.46 and 6 at 2.48 Å) and 1 Cr at 2.49 Å [cuboctahedron]"}, "shortest_distances_of_other_pairs_Å": {"Cr–Cr": 3.49}, "lowest_mixture_of_other_formulas": [{"formula": "Ni", "share_of_atoms": 0.889}, {"formula": "Cr", "share_of_atoms": 0.111}], "energy_above_that_mixture_meV_per_atom": 30}, "measured": ["Measured on CrNi8 (alloy, Fm-3m): saturation moment per atom 0.0415 μB (5 K, SQUID magnetometry)."], "structure": {"cell": {"a": 7.444, "c": 3.488}, "sites": [["Cr", "2a", 0, 0, 0], ["Ni", "8h", 0.3325, 0.3325, 0], ["Ni", "8i", 0.3348, 0, 0]], "relaxed_in": "r²SCAN", "before_relaxation": {"source": "a calculated one from the Alexandria database", "space_group": "I4/mmm", "cell": {"a": 7.458, "c": 3.517}, "sites": [["Cr", "2a", 0, 0, 0], ["Ni", "8h", 0.3361, 0.3361, 0], ["Ni", "8i", 0.3309, 0, 0]]}}, "notes_on_the_results": {"notes": ["The relaxed crystal is itself among the listed phases, one from Alexandria."]}, "run_times": {"relaxation_and_ground_state": ["The learned potential PET-OMat, first guess at the structure, which DFT may not use (9 atoms): 11 s on 4 vCPUs (AMD EPYC).", "r²SCAN single point, 13 runs: from 6 s (9 atoms, 320 k-points, light settings) to 11 min (36 atoms, 192 k-points, spin-polarised, light settings) on 4 vCPUs, summing to 26 min.", "r²SCAN single point (36 atoms, 80 k-points, spin-polarised, light settings): 29 s on 16 vCPUs (AMD EPYC).", "r²SCAN relaxation, 2 runs (9 atoms, spin-polarised): 34 s (375 k-points, 6 steps) and 58 s (1,029 k-points, 4 steps) on 4 vCPUs (Intel Xeon 6975P-C).", "r²SCAN relaxation, 2 runs (spin-polarised): 21 s (18 atoms, 192 k-points, 6 steps) and 73 s (36 atoms, 96 k-points, 5 steps) on 16 vCPUs (AMD EPYC).", "r²SCAN single point (36 atoms, 192 k-points, spin-polarised, light settings): 7.1 min on 16 vCPUs (AMD EPYC).", "r²SCAN single point with band energies (9 atoms, 1,029 k-points, bands at 229 k-points, spin-polarised): 39 s on 4 vCPUs (AMD EPYC 9R45).", "Together these used 4.3 vCPU-hours."]}}